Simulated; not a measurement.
{"formula": "Cs2Ag3CeF12", "space_group": "C2", "property": "relaxed structure and formation energy", "method": {"name": "r²SCAN", "program": "dft", "known_error": "On oxides and halides in our tests, it missed measured formation enthalpies by 0.07 eV per atom and volumes by 1% on average. Its competing phases and elements may have used any of our builds. Put on one zero, their energies agreed within 0.13 meV per atom in nine of ten, but about one magnetic run in fifty ended in another state."}, "notes": ["A learned potential took the relaxation's first steps, and DFT finished it. No distortion of lower symmetry was looked for, except any that an order of spins or orbitals brings, so the crystal may be unstable against one.", "The hull is built from a list of measured and predicted phases of these elements, in the same method. Most of those were relaxed by a learned potential and then loosely by DFT, which in a few left the potential's cell as it was.", "In our tests the cohesive energies of 22 transition metals missed by 0.4 eV per atom on average, and a compound carries its elements' errors in proportion.", "A label such as Ag1 counts that element's sites, in the structure's order.", "The formation energy is relative to bcc Cs, fcc Ag, fcc Ce and F₂ molecules.", "Our list of phases has no other structure of this formula, so none was compared.", "Its gap is called direct or indirect in the zone of the magnetic cell, which is twice as large as the crystal's primitive cell and folds its bands.", "r²SCAN can choose the wrong magnetic order, or give one to a crystal that really has none."], "caution": "Some of these results are doubtful; see the notes after them.", "values": {"formation_energy_eV_per_atom": -2.436, "energy_above_hull_meV_per_atom": 62, "cohesive_energy_eV_per_atom": 3.8, "band_gap_eV": 0.8, "gap_is_direct": false, "least_direct_gap_eV": 0.89, "density_g_per_cm3": 4.31, "volume_Å3_per_atom": 20.51, "magnetic_order": "antiferromagnetic", "kind_of_order_is_decided_in_this_method": true, "net_moment_μB_per_formula_unit": 0.0, "dimensions_of_bonding": 3, "is_polar": true, "nearest_neighbours_Å": {"Ag–F": 2.07, "Ce–F": 2.16, "Cs–F": 3.04}, "neighbours": {"Cs": "9 F at 3.04 to 3.56 Å [1 more F at 3.68 Å]", "Ag1 and Ag2": "6 F (4 at 2.07 to 2.10 and 2 at 2.49 to 2.57 Å)", "Ce": "6 F at 2.16 Å [CeF₆ octahedron, angles 81 to 96°]", "F1 and F2": "1 Ce at 2.16 Å, 1 Ag at 2.49 to 2.57 Å and 2 Cs at 3.22 to 3.56 Å", "F3 and F4": "2 Ag at 2.07 to 2.10 Å (124 to 139° apart) and 1 Cs at 3.04 to 3.23 Å", "F5": "1 Ce at 2.16 Å, 1 Ag at 2.51 Å and 1 Cs at 3.40 Å", "F6": "2 Ag at 2.08 and 2.10 Å (136° apart) and 2 Cs at 3.33 and 3.55 Å"}, "shortest_distances_of_other_pairs_Å": {"Ag–Ag": 3.7}, "lowest_mixture_of_other_formulas": [{"formula": "CsCeF5", "space_group": "P2_1/c", "share_of_atoms": 0.389, "formation_energy_eV_per_atom": -3.795, "structure_is_from": "the Materials Project"}, {"formula": "AgF2", "space_group": "Pbca", "share_of_atoms": 0.333, "formation_energy_eV_per_atom": -1.328, "structure_is_from": "the Materials Project"}, {"formula": "CsAgF3", "space_group": "I4/mcm", "share_of_atoms": 0.278, "formation_energy_eV_per_atom": -2.085, "structure_is_from": "the Materials Project"}], "energy_above_that_mixture_meV_per_atom": 62}, "structure": {"cell": {"a": 13.053, "b": 7.751, "c": 8.478, "beta": 120.57}, "sites": [["Cs", "4c", 0.1128, 0, 0.3083], ["Ag", "2a", 0, 0.5354, 0], ["Ag", "4c", 0.2473, 0.2977, 0.0054], ["Ce", "2b", 0, 0.5749, 0.5], ["F", "4c", 0.0893, 0.5905, 0.3441], ["F", "4c", 0.1139, 0.7869, 0.657], ["F", "4c", 0.1211, 0.7322, 0.0533], ["F", "4c", 0.1243, 0.3364, 0.0921], ["F", "4c", 0.1303, 0.3851, 0.6743], ["F", "4c", 0.1807, 0.0466, 0.9546]], "relaxed_in": "r²SCAN", "before_relaxation": {"source": "a calculated one from the Alexandria database", "space_group": "R-3m", "cell": {"a": 7.793, "c": 22.17}, "sites": [["Cs", "6c", 0, 0, 0.3899], ["Ag", "9d", 0.5, 0, 0.5], ["Ce", "3a", 0, 0, 0], ["F", "18h", 0.1319, 0.8681, 0.1883], ["F", "18h", 0.1367, 0.8633, 0.9479]]}}, "notes_on_the_results": {"notes": ["The crystal's relaxation began in space group R-3m with 18 atoms in the primitive cell, and didn't keep that symmetry.", "Through its 6 F, each Ag shares corners with 4 Ag (Ag–F–Ag 124 to 139°) and 2 Ce. Through its 6 F, Ce shares corners with 6 Ag. That count leaves out Cs.", "Without a U, the gap in r²SCAN of a compound with moments on an open d shell can be several times too narrow."]}, "run_times": {"relaxation_and_ground_state": ["The learned potential PET-MAD, first guess at the structure, which DFT may not use (18 atoms): 9 s on 4 vCPUs (Intel Xeon).", "r²SCAN single point, 3 runs (18 atoms): from 16 s (108 k-points, light settings) to 56 s (3×3×3 k-mesh, spin-polarised) on 4 vCPUs (Intel Xeon), summing to 91 s.", "r²SCAN single point, 11 runs (spin-polarised): from 11 s (18 atoms, 98 k-points, light settings) to 94 s (36 atoms, 60 k-points) on 16 vCPUs (Intel Xeon), summing to 6.6 min.", "r²SCAN relaxation, 4 runs (spin-polarised): from 30 s (18 atoms, 100 k-points, 8 steps) to 5.0 min (36 atoms, 36 k-points, 10 steps) on 16 vCPUs (Intel Xeon), summing to 6.8 min.", "r²SCAN single point with band energies, 2 runs (36 atoms, 60 k-points, spin-polarised): 2.7 min (bands at 47 k-points) and 4.0 min (bands at 76 k-points) on 16 vCPUs (Intel Xeon).", "Together these used 5.5 vCPU-hours."]}}